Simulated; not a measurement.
{"formula": "Ca2Ni3Ge", "space_group": "P6_3/mmc", "property": "band gap", "method": {"name": "HSE06, without phonons or spin–orbit coupling", "program": "dft", "known_error": "In our tests HSE06 closed several narrow gaps, of up to 0.3 eV, and an optical one of 0.75 eV. A zero can also be false where the real crystal has a lower symmetry."}, "structure": {"cell": {"a": 5.214, "c": 8.118}, "sites": [["Ca", "4f", "1/3", "2/3", 0.0634], ["Ni", "6h", 0.8333, 0.6666, 0.25], ["Ge", "2a", 0, 0, 0]], "relaxed_in": "r²SCAN", "starting_structure": "a calculated one from the Alexandria database"}, "values": {"band_gap_eV": 0.0}, "ground_state": {"method": "r²SCAN", "program": "dft", "energy_above_hull_meV_per_atom": 74, "band_gap_eV": 0.0, "magnetic_order": "none"}, "notes_on_the_results": {"notes": ["The remaining notes are on the crystal's structure and ground state.", "Another structure of this formula, one built by analogy with a form of Ca₂Pd₃Ge, in space group R-3m, lies 10 meV per atom below the crystal."]}, "run_times": {"this_property": ["HSE06 single point with band energies (12 atoms, 100 k-points, bands at 9 k-points): 51 s on 16 vCPUs (AMD EPYC)."]}}